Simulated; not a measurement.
{"formula": "Sc5Ga2Bi2", "space_group": "Cmce", "property": "electric field gradients and quadrupole couplings", "method": {"name": "r²SCAN", "program": "dft", "known_error": "In our tests on 74 crystals, none a known magnet or with a U, 83 quadrupole couplings lay typically 10% from the measured ones, but small ones can be far off, and in four salts with nearly degenerate d orbitals Fe's Mössbauer splittings were mostly 1.6 to 3 times too large."}, "notes": ["The gradients are for atoms at rest. Vzz is the tensor's principal value of largest size. A coupling is the size of eQVzz/h, for the isotope's tabulated quadrupole moment Q (Stone, IAEA, INDC(NDS)-0833, 2021, and for Bi arXiv:2503.19488). A site's number counts its element's sites in the structure's order. The gradients are calculated with harder PAW data than usual, which can change the gradients at elements other than Bi by about a tenth.", "Spin–orbit coupling is left out, which can move the gradients at and beside Bi. In our tests it moved some heavy elements' by next to nothing, and Bi's in Bi₂Se₃ by over half.", "The gradients are those of the magnetic state, whose order, uneven filling of the orbitals or slight distortion can give a site a gradient or an asymmetry that the structure's symmetry forbids. Where it makes a site's atoms differ, the largest is given. An NQR line leaves out the hyperfine field of that order, which would split it."], "caution": "Some of these results are doubtful; see the notes after them.", "structure": {"cell": {"a": 14.638, "b": 7.515, "c": 7.524}, "sites": [["Sc", "4a", 0, 0, 0], ["Sc", "16g", 0.1236, 0.1671, 0.3324], ["Ga", "8f", 0, 0.1288, 0.6271], ["Bi", "8d", 0.2073, 0, 0]], "relaxed_in": "r²SCAN", "starting_structure": "a calculated one from the Alexandria database"}, "values": {"sites": {"Sc1": {"Vzz_1e21_V_per_m2": 3.35, "asymmetry": 0.07, "isotope": "45Sc", "quadrupole_coupling_size_MHz": 17.8, "highest_NQR_line_MHz": 3.82}, "Sc2": {"Vzz_1e21_V_per_m2": 0.61, "asymmetry": 0.76, "isotope": "45Sc", "quadrupole_coupling_size_MHz": 3.23, "highest_NQR_line_MHz": 0.649}, "Ga": {"Vzz_1e21_V_per_m2": 5.05, "asymmetry": 0.13, "isotope": "69Ga", "quadrupole_coupling_size_MHz": 20.9, "highest_NQR_line_MHz": 10.5}, "Bi": {"Vzz_1e21_V_per_m2": 5.25, "asymmetry": 0.71, "Vzz_axis": "at 90° to its shortest bond (to Sc)", "isotope": "209Bi", "quadrupole_coupling_size_MHz": 53.5, "highest_NQR_line_MHz": 8.55}}}, "ground_state": {"method": "r²SCAN", "program": "dft", "energy_above_hull_meV_per_atom": 0, "magnetic_order": "ferromagnetic", "kind_of_order_is_decided_in_this_method": false}, "notes_on_the_results": {"notes": ["By Löwdin's projections, Bi's p orbital along the axis of Vzz holds 1.33 electrons, and the two across it 1.35 each on average. These counts move charge from anions to cations, so they compare only between sites with like neighbours, and to about 0.03 electron. In our tests an imbalance of under 0.2 electron followed the gradient poorly.", "At Sc1, Sc2 and Ga, a coarser mesh of k-points may change the gradient by up to a quarter, or by 0.04 × 10²¹ V/m² where it is small.", "The remaining notes are on the crystal's structure and ground state.", "The magnetic order is undecided, since the lowest states are too close to rank with confidence. DFT often gives a metal weak moments that the real one lacks, so this one's may not be real."]}, "run_times": {"this_property": ["r²SCAN single point with electric field gradients, 2 runs (18 atoms, spin-polarised, 800 eV cutoff): 3.1 min (240 k-points) and 12 min (560 k-points) on 16 vCPUs (AMD EPYC).", "r²SCAN single point (18 atoms, 240 k-points, spin-polarised): 83 s on 16 vCPUs (AMD EPYC).", "Together these used 4.3 vCPU-hours."]}}